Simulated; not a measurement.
{"formula": "C12H12NaO12Tb", "space_group": "C222_1", "property": "orbital make-up of the electronic states", "method": {"name": "r²SCAN+rVV10, with Löwdin's projections of the states", "program": "our DFT code", "known_error": "In our tests on 61 crystals, our DFT code and VASP agreed within 0.05 eV on a centre and 1 point on a share nine times in ten, but another choice of orbitals often changes a share by 10 to 60% of itself, and typically moves a centre by 0.1 eV, or by 0.3 for an early metal's d and 0.7 for a metal's p."}, "notes": ["Our DFT code projects the states on free atoms' orbitals, made orthogonal by Löwdin's method, and our own script averages over energy, so counts and shares are approximate.", "A shell's centre is the mean energy of the middle 80% of its filled states, over all its element's atoms, and its marks are the means around their 10% and 90% points. Its count includes its share of the bonds, so a formally empty shell has one too.", "What a shell has below the lowest energy that is counted, as in the 2s bands of N, O and F, is left out, so its count can be short.", "Energies are from the valence-band top, and states are counted down to −12 eV. A shell may have gaps between its marks, so its centre is a mean and needn't be a level. Weight in a distant band can pull a mark far out, and the centre too.", "The shares of the highest filled and the lowest empty state are means over any states that are degenerate with them. Those within 0.3 eV can differ, since a flatter band nearby can outweigh that state.", "The rest of the states lies in shells that aren't named, such as most elements' outer s, or in no orbital, as between the atoms. Most metals' empty p shells aren't projected on, so their neighbours' counts and shares take in part of that weight.", "The d shell of Tb is wide enough to take in part of the neighbours' states, so its weight in the filled states can be too high.", "The remaining notes are on the crystal's structure and ground state.", "Tb is calculated as trivalent, with its 4f electrons held in the core, so their moment and levels are left out. Its PAW file is pslibrary's, regenerated with an added f projector that was set by agreement with VASP.", "Tb's filled 4f level can really lie above the anions' bands, and narrow the gap greatly.", "The gap in r²SCAN+rVV10 is usually too narrow, unless a real 4f level lies inside it."], "structure": {"cell": {"a": 6.792, "b": 30.317, "c": 7.408}, "sites": [["Na", "4b", 0, 0.1413, 0.25], ["Tb", "4b", 0, 0.6953, 0.25], ["H", "8c", 0.1111, 0.3494, 0.3819], ["H", "8c", 0.1083, 0.0987, 0.9118], ["H", "8c", 0.1197, 0.1038, 0.596], ["H", "8c", 0.2228, 0.2909, 0.2284], ["H", "8c", 0.185, 0.0309, 0.7621], ["H", "8c", 0.185, 0.0512, 0.2419], ["C", "4b", 0, 0.415, 0.25], ["C", "4b", 0, 0.4642, 0.25], ["C", "4b", 0, 0.5558, 0.25], ["C", "4b", 0, 0.6046, 0.25], ["C", "8c", 0.0916, 0.2863, 0.3119], ["C", "8c", 0.1076, 0.2429, 0.4128], ["C", "8c", 0.1782, 0.4671, 0.7451], ["C", "8c", 0.1778, 0.4873, 0.2566], ["O", "8c", 0.0095, 0.1007, 0.5141], ["O", "8c", 0.042, 0.2418, 0.5704], ["O", "8c", 0.0779, 0.3205, 0.4422], ["O", "8c", 0.1595, 0.3947, 0.2831], ["O", "8c", 0.1616, 0.3743, 0.7533], ["O", "8c", 0.1821, 0.2103, 0.332]], "relaxed_in": "r²SCAN+rVV10", "starting_structure": "a measured one from the Crystallography Open Database"}, "values": {"filled_shells": {"Tb 5d": {"electrons_per_atom": 1.2, "centre_eV": -4.14, "lower_mark_eV": -7.9, "upper_mark_eV": -1.2}, "H 1s": {"electrons_per_atom": 0.5, "centre_eV": -5.89, "lower_mark_eV": -9.1, "upper_mark_eV": -2.4}, "C 2p": {"electrons_per_atom": 2.4, "centre_eV": -4.95, "lower_mark_eV": -9.3, "upper_mark_eV": -0.8}, "O 2p": {"electrons_per_atom": 4.8, "centre_eV": -3.44, "lower_mark_eV": -7.5, "upper_mark_eV": -1.0}}, "shares_within_0.3_eV_of_the_valence_band_top_percent": {"C 2p": 98, "O 2p": 2}, "shares_within_0.3_eV_of_the_conduction_band_bottom_percent": {"C 2p": 73, "O 2p": 21, "H 1s": 1, "Tb 5d": 1, "the rest": 4}, "shares_of_the_highest_filled_state_percent": {"C 2p": 99, "O 2p": 1}, "shares_of_the_lowest_empty_state_percent": {"C 2p": 73, "O 2p": 20, "H 1s": 2, "Tb 5d": 1, "the rest": 4}}, "ground_state": {"method": "r²SCAN+rVV10", "program": "our DFT code", "energy_above_hull_meV_per_atom": 134, "magnetic_order_without_4f_moments": "none"}, "run_times": {"this_property": ["Our DFT code, r²SCAN+rVV10 single point with density of states (76 atoms, 4×4×4 k-mesh, 648-point k-mesh for the density of states): 11 min on 16 vCPUs (AMD EPYC)."]}}